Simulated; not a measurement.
{"formula": "Pr3Si2S8Cl", "space_group": "C2/c", "property": "Bader charges", "method": {"name": "r²SCAN, with Bader's analysis of the density", "program": "our DFT code", "known_error": "In our tests on ten compounds of lanthanides with 4f in the core, our DFT code's charge on the lanthanide was 0.03 to 0.08 e higher than VASP's, and no other element's differed by more."}, "notes": ["A Bader charge is not an oxidation state: in a salt it's usually smaller, and in an alloy it also counts how the atoms share the space.", "Our own script averages the atoms' charges, and gives any maximum of the density on a bond between two like atoms of a non-metal or metalloid to those atoms.", "The remaining notes are on the crystal's structure and ground state.", "Pr is calculated as trivalent, with its 4f electrons held in the core, so their moment and levels are left out. Its PAW file is pslibrary's, regenerated with an added f projector that was set by agreement with VASP.", "The gap in r²SCAN is usually too narrow, but the 4f levels that are left out, above all Pr's and Tb's, can really lie inside a wide gap, and make the real one narrower still."], "structure": {"cell": {"a": 15.709, "b": 7.717, "c": 11.068, "beta": 96.81}, "sites": [["Pr", "4e", 0, 0.1164, 0.25], ["Pr", "8f", 0.1937, 0.3788, 0.6867], ["Si", "8f", 0.1604, 0.0319, 0.031], ["S", "8f", 0.0657, 0.1554, 0.5536], ["S", "8f", 0.1465, 0.249, 0.1425], ["S", "8f", 0.1482, 0.0897, 0.843], ["S", "8f", 0.2158, 0.4267, 0.4155], ["Cl", "4e", 0, 0.4945, 0.25]], "relaxed_in": "r²SCAN", "starting_structure": "a measured one from the Crystallography Open Database"}, "values": {"mean_charges_e": {"Pr": 2.04, "Si": 2.74, "S": -1.35, "Cl": -0.76}, "mean_basin_volumes_Å3": {"Pr": 19.8, "Si": 5.2, "S": 28.3, "Cl": 33.5}}, "ground_state": {"method": "r²SCAN", "program": "our DFT code", "energy_above_hull_meV_per_atom": 0, "magnetic_order_without_4f_moments": "none"}, "run_times": {"this_property": ["Our DFT code, r²SCAN single point with Bader charges (28 atoms, 72 k-points): 24 s on 16 vCPUs (AMD EPYC)."]}}